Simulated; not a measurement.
{"property": "adsorption energy", "adsorbate": "AlCl3", "adsorbate_name": "aluminium trichloride", "adsorbate_formula": "AlCl3", "surface": "α-quartz SiO₂(0001) with 9.7 geminal silanols per nm²", "series": ["Adsorption of the methylaluminium chlorides on α-quartz SiO₂(0001) with 9.7 geminal silanols per nm², changing the number of Cl", "Adsorption of compounds of Al on α-quartz SiO₂(0001) with 9.7 geminal silanols per nm², changing the ligands", "Adsorption of the compounds MCl3 on α-quartz SiO₂(0001) with 9.7 geminal silanols per nm², changing the central atom M", "Adsorption of AlCl3 on hydroxylated SiO₂, changing its form and face", "Adsorption of AlCl3 on α-quartz SiO₂(0001), changing how the surface is ended"], "definition": "The energy of the slab with one adsorbate, less those of the relaxed clean slab and the free adsorbate, so that a negative one means binding. It has no zero-point, thermal or spin–orbit term.", "method": "Plane-wave PAW DFT, with a dipole correction and Gaussian smearing of 0.01 eV, extrapolated to none. r²SCAN+rVV10 relaxed the slabs at a cutoff of 570 eV with the Γ point. rev-vdW-DF2, RPBE-D3, HSE06-D3 and ωB97M-V are self-consistent single points on those structures, at 510 eV (570 for ωB97M-V). D3 is the dftd3 library's, with zero damping for RPBE and Becke–Johnson damping for HSE06. The free adsorbate is in a box, at Γ. The DFT code's cutoffs are the middle of a smooth edge, and its single points have its search for lower electronic states. The slab's runs have no spin, and that with the adsorbate was tested for a magnetic state.", "slab": "The slab was cut from the bulk crystal, with five planes of Si. Its lowest layers are held at the bulk's places, and their cut bonds are capped with OH. Its top was annealed with the learned potential PET-MAD-S 1.6, and r²SCAN+rVV10 then chose among several forms. Its cell has 35 Si, 84 O and 28 H, and one adsorbate on one side, which is 0.70 per nm².", "search": "The learned potential PET-MAD with D3 and another learned potential proposed poses from 208 starts and 48 further moves. DFT took a few steps in 10 trials, and went on to relax 3. The search was for the whole molecule, and didn't look for its reactions, whose products may lie much lower. Starts were put in contact, so a barrier may lie between the gas and a structure here.", "known_errors": "Against 14 measured energies of small molecules on hydroxylated silica, r²SCAN+rVV10 failed our check. It missed them by 0.51 eV on average (95% of their mean), mostly binding too strongly, and changes between like cases by 0.30 eV (326%). The other methods' errors in the energies were 83% in rev-vdW-DF2, 78% in RPBE-D3, 101% in HSE06-D3 and 93% in ωB97M-V. All but one of those cases set a powder against the best site of a small patch of glass, which has deep hollows and strained Si. They leave out additions across a Si–O bond, by a rule made after the first results. On quartz, the one crystal, r²SCAN+rVV10's error was 5%. None of those adsorbates had Al or Cl. In 76 adsorptions of molecules on silicon and, less often, its oxide and nitride, mostly weak ones, the mean differences from our values corrected to CCSD(T) were 8% (0.05 eV) for r²SCAN+rVV10, 10% for rev-vdW-DF2, 12% for ωB97M-V, 15% for RPBE-D3 and 17% for HSE06-D3. In 70 random cases, two searches that were at least as thorough as this one differed by over 0.05 eV in five (by up to 1.2 eV, or about 50%), and in a sixth only one of them found a minimum with the molecule whole. So a lower structure is missed in a few per cent or more. In 25 cases, 1.3 to 2 times the area moved the energy by 0.02 eV on average (1%), and 0.19 at most. In 27 cases on nine crystalline faces, a slab half as thick again moved it by 0.01 eV on average (1%) and 0.08 at most, but on rutile TiO₂(110) the thickness moved it by up to 0.3 eV (12%).", "notes": ["The energies count from a single molecule, but its vapour can be largely dimers or larger clusters, from which it would bind less strongly."], "adsorption_energy_eV": {"r²SCAN+rVV10": -1.67, "rev-vdW-DF2": -1.45, "RPBE-D3": -1.34, "HSE06-D3": -1.68, "ωB97M-V": -1.64}, "agreement": "The 5 functionals agree on the sign. They span 0.34 eV, or 20% of r²SCAN+rVV10's value.", "the_same_from_half_of_Al2Cl6_eV": {"r²SCAN+rVV10": -0.95, "rev-vdW-DF2": -0.81, "RPBE-D3": -0.77, "HSE06-D3": -0.97, "ωB97M-V": -0.95}, "log10_of_the_desorption_rate_per_s": {"about": "Only an estimate, which takes the binding energy for the barrier. Its prefactor of 1e16 per second is assumed, and could be off by two or three powers of ten. Each 0.1 eV of error in the energy is about another, and r²SCAN+rVV10 mostly binds too strongly, so the true rate is probably higher, and may lie outside the range. A reaction may come first.", "150 °C": {"r²SCAN+rVV10": -4, "range_over_the_functionals": [-4, 0]}, "300 °C": {"r²SCAN+rVV10": 1, "range_over_the_functionals": [1, 4]}}, "in_r²SCAN+rVV10": {"geometry": {"about": "A bond here is a distance within 0.4 Å of the sum of two covalent radii, or 0.3 Å with H.", "binding": "Its Al is bonded to 1 O of the surface. It accepts 1 hydrogen bond.", "bonds_to_the_surface": {"adsorbate Al (which had bonds to 3 Cl) to surface O (which had bonds to 1 H and 1 Si)": {"ang": [1.86], "bond_index_ICOBI": [0.4]}}, "hydrogen_bonds_ang": [{"surface O–H···Cl": 2.2}], "height_of_its_lowest_Al_over_the_outermost_O_ang": 1.99, "its_most_changed_bonds_free_and_adsorbed_ang": {"Al–Cl": [[2.066, 2.133], [2.066, 2.12], [2.066, 2.096]]}, "angles_free_and_adsorbed_deg": {"at its bonded Al": [[120.0, 120.0, 120.0], [112.9, 116.2, 117.6]]}, "largest_move_in_the_slab_but_for_H_ang": {"O": 0.45}, "shortest_distance_to_its_periodic_images_ang": 9.66}, "parts_of_the_energy_eV": {"straining_the_slab": 0.57, "straining_the_adsorbate": 0.38, "joining_the_two_in_those_shapes": -2.62}, "rVV10's_term_within_the_whole_eV": -0.29, "bader_charges_e": {"net_on_the_adsorbate's_atoms": 0.03, "at_its_closest_bonds_before_and_after": {"adsorbate Al (which had bonds to 3 Cl)": [2.44, 2.5], "surface O (which had bonds to 1 H and 1 Si)": [-1.47, -1.57]}}, "dipole_of_the_free_adsorbate_debye": 0.0, "shift_of_the_vacuum_level_on_adsorption_eV": 0.61, "vibrations": {"about": "Harmonic and unscaled. The slab is fixed but for atoms bonded to the adsorbate (unless 6.5 or more times as heavy as their partner), so some modes are partly the slab's. The zero-point change is with all of it fixed. The adsorbed list has only modes with over 12% of their kinetic energy on the adsorbate, so it may lack the Al–O stretching against the surface, in which mostly the slab's lighter atom moves. Modes against the surface are rough, and those under 100 cm⁻¹ aren't listed.", "free_per_cm": [626, 624, 385, 200, 146, 145], "adsorbed_per_cm": [572, 534, 417, 330, 279, 165, 159, 116, 108], "change_of_zero_point_energy_on_adsorption_eV": 0.03}, "structure": {"about": "In Å, from the slab's nearest atom, with z along the outward normal.", "cell_ang": [[12.878, 0.0, 0.0], [-6.439, 11.153, 0.0], [0.0, 0.0, 30.0]], "adsorbate": ["Al 0.30 0.24 1.82", "Cl 2.38 0.66 1.86", "Cl -0.90 1.96 2.19", "Cl -0.35 -1.55 2.71"], "nearest_atoms_of_the_slab": ["O 0.00 0.00 0.00", "H 0.25 2.77 0.50", "H -0.98 -0.04 -0.24", "H 3.84 -1.35 0.07", "O 0.74 3.09 -0.27", "Si 1.08 -0.62 -1.14", "H 2.95 3.36 0.13", "H 5.11 0.59 -0.09", "O 2.24 0.40 -1.55", "O 1.85 -1.87 -0.49", "O 4.79 -1.15 -0.02", "H 1.43 -2.72 -0.20", "O -2.67 -0.16 -0.43", "O 3.88 3.62 0.00"]}}, "orbital_levels_from_the_vacuum_eV": {"about": "A thin slab's edges differ from a thick crystal's, and may be those of either face. An empty level within 1.2 eV of the vacuum is left out.", "r²SCAN+rVV10": {"clean_slab_over_the_whole_zone": {"highest_filled": -8.37, "lowest_empty": -1.91}, "free_adsorbate": {"highest_filled": -8.32, "lowest_empty": -1.8}, "with_the_adsorbate_on_the_mesh": {"highest_filled": -8.2, "lowest_empty": -2.5, "shares_of_those_on_the_adsorbate": [0.97, 0.01]}}, "HSE06": {"clean_slab_over_the_whole_zone": {"highest_filled": -9.29, "lowest_empty": -1.64}, "free_adsorbate": {"highest_filled": -9.01, "lowest_empty": -1.85}, "with_the_adsorbate_on_the_mesh": {"highest_filled": -8.84, "lowest_empty": -2.24, "shares_of_those_on_the_adsorbate": [0.97, 0.01]}}}, "runs_below": "They are those on the slab with its adsorbate, and any that ran out of memory. The references' had like inputs, and are left out with their warnings. The first steps were stopped after six on purpose, which the DFT code can call a failure.", "run_times": ["relaxations with a learned potential, and not DFT (151 atoms): 31 s on one shared H100.", "search for poses with the learned potential PET-MAD-S 1.6.0 and D3 (151 atoms): 1,851 s on 16 vCPUs (AMD EPYC).", "r²SCAN+rVV10 first steps from several poses in the DFT code, 3 runs (151 atoms): 142 to 407 s each on 8 vCPUs (AMD EPYC).", "r²SCAN+rVV10 relaxation, 2 runs (151 atoms): 150 to 159 s each on 8 vCPUs (AMD EPYC).", "r²SCAN+rVV10 forces at displaced structures, for vibrations, in the DFT code (151 atoms): 1,255 s on 8 vCPUs (AMD EPYC).", "r²SCAN+rVV10 single point, 2 runs (151 atoms): 138 to 226 s each on 8 vCPUs (AMD EPYC).", "rev-vdW-DF2 and RPBE single points (151 atoms): 30 s on 8 vCPUs (AMD EPYC).", "HSE06 single point (151 atoms): 16 s on one H200.", "ωB97M-V single point (151 atoms): 21 s on one H200."]}